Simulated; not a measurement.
{"formula": "YRh2GeSi", "space_group": "I4mm", "property": "surface energy and work function", "of": {"face": "(1 0 3)", "terminations": ["Rh, with Si at 0.38 Å beneath it as cut", "Rh, with Ge at 0.23 Å beneath it as cut"]}, "method": {"name": "r²SCAN on a slab", "program": "dft", "known_error": "In our r²SCAN tests, work functions were 0.2 eV too low on average and up to 0.7 (37 faces of 16 crystals), and five elements' mean surface energies within 21% of measurement; compounds' are untested."}, "notes": ["The surface stress is rough: in our test on one face of a metal, it went from 0.8 to 1.9 N/m with the mesh and the thickness.", "The cut breaks 18.6 Y–Rh (3.20 to 3.30 Å), 6.2 Rh–Rh (2.88 Å), 6.2 Y–Ge (3.12 Å), 6.2 Y–Si (3.15 Å), 3.1 Ge–Si (2.48 Å), 3.1 Rh–Ge (2.47 Å) and 3.1 Rh–Si (2.36 Å) bonds per nm², for the two new faces together.", "The slab's two sides differ, so its energy and stress are their means, and any pair of numbers is in the order of the terminations.", "The slab is bare and stoichiometric. A learned potential (PET-OMat) chose its cut and starting positions, from which r²SCAN relaxed it, with its middle held. A reconstruction may have been missed, and no other thickness was tried."], "values": {"mean_surface_energy_J_per_m2": 1.55, "work_function_eV": [4.28, 4.24], "mean_tensile_surface_stress_averaged_over_directions_N_per_m": 0.1, "outer_atoms_move_out_from_slab_middle_A": [{"Rh": -0.29}, {"Rh": -0.24}]}, "structure": {"cell": {"a": 4.072, "c": 10.134}, "sites": [["Y", "2a", 0, 0, 0], ["Rh", "4b", 0, 0.5, 0.2434], ["Ge", "2a", 0, 0, 0.3808], ["Si", "2a", 0, 0, 0.6256]], "relaxed_in": "r²SCAN", "starting_structure": "a calculated one from the Open Quantum Materials Database", "slab": {"atoms": 30, "thickness_A": 15.6, "surface_cell": {"a": 4.07, "b": 8.19, "gamma": 104.4}}}, "ground_state": {"method": "r²SCAN", "program": "dft", "energy_above_hull_meV_per_atom": 0, "magnetic_order": "none"}, "run_times": {"this_property": ["The learned potential PET-OMat, first guess at the structure, which DFT may not use (5 atoms): 7 s on 4 vCPUs (AMD EPYC).", "The learned potential PET-OMat, screening and relaxations of candidate slabs, 3 runs (at most 112 atoms): from 35 s (1 face) to 2.6 min (12 faces) on 16 vCPUs, summing to 4.2 min.", "r²SCAN relaxation in a fixed cell, 4 runs (cell with vacuum): from 11 s (15 atoms, 81 k-points, 5 steps) to 2.5 min (30 atoms, 45 k-points, 5 steps) on 16 vCPUs, summing to 6.0 min.", "r²SCAN single point, 4 runs: from 70 s (5 atoms, 2,548 k-points) to 2.1 min (5 atoms, 2,450 k-points) on 4 vCPUs (Intel Xeon), summing to 6.3 min.", "r²SCAN single point, 4 runs: from 27 s (20 atoms, 196 k-points, cell with vacuum) to 83 s (40 atoms, 70 k-points, cell with vacuum) on 16 vCPUs, summing to 3.6 min.", "Together these used 4.1 vCPU-hours.", "These runs were for 4 cuts of its faces together."]}}